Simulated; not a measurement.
{"formula": "Ba3Ga2ZrO8", "space_group": "P-3m1", "property": "band gap under pressure", "method": {"name": "r²SCAN, from cells of slightly less and more volume with the shape and atoms relaxed, at 0 K", "program": "dft", "known_error": "In our tests of r²SCAN on nine mostly stiff crystals without moments, the gap's dE/d ln V was on average 1.0 eV from the measured one and its dE/dP 7 meV per GPa, though a soft crystal's error per GPa can be many times that."}, "notes": ["The remaining notes are on the crystal's structure and ground state.", "The gap in r²SCAN is typically 20 to 30% too narrow, by our tests."], "values": {"gap_slope_with_pressure_meV_per_GPa": 43.1, "gap_slope_with_log_volume_eV": -4.52, "least_direct_gap_slope_with_log_volume_eV": -4.11, "hydrostatic_bulk_modulus_GPa": 105}, "structure": {"cell": {"a": 5.83, "c": 7.465}, "sites": [["Ba", "1a", 0, 0, 0], ["Ba", "2d", "1/3", "2/3", 0.3352], ["Ga", "2d", "1/3", "2/3", 0.7774], ["Zr", "1b", 0, 0, 0.5], ["O", "2d", "1/3", "2/3", 0.0143], ["O", "6i", 0.1661, 0.8339, 0.6682]], "relaxed_in": "r²SCAN", "starting_structure": "a calculated one from the Alexandria database"}, "ground_state": {"method": "r²SCAN", "program": "dft", "energy_above_hull_meV_per_atom": 44, "band_gap_eV": 4.49, "magnetic_order": "none"}, "notes_on_the_results": {"notes": ["With 2% less and more volume (steps of 0.02 in ln V), and the shape and atoms relaxed, the pressure changes by +2.18 and −2.02 GPa, which is a bulk modulus of 105 GPa. Each 1% of volume changes a by 0.35% and c by 0.29%.", "The r²SCAN gap changes by +89 meV when squeezed and by −92 meV when stretched, so dE/d ln V is −4.52 eV and dE/dP is 43.1 meV per GPa.", "The least direct gap changes by +80 meV when squeezed and by −84 meV when stretched, so its dE/d ln V is −4.11 eV and its dE/dP is 39.2 meV per GPa."]}, "run_times": {"this_property": ["r²SCAN relaxation in a fixed cell, 5 runs (14 atoms, 240 k-points): from 6 s (1 step) to 17 s (5 steps) on 16 vCPUs (AMD EPYC), summing to 56 s.", "r²SCAN single point with band energies, 3 runs (14 atoms, 48 k-points, bands at 36 k-points): 11 to 15 s each on 4 vCPUs (AMD EPYC), summing to 39 s.", "Together these used 18 vCPU-minutes."]}}